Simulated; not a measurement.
{"formula": "La2CuS4", "space_group": "P2_1/c", "property": "relaxed structure and formation energy", "method": {"name": "r²SCAN", "program": "dft", "known_error": "On compounds other than oxides and halides in our tests, it missed measured formation enthalpies by 0.06 eV per atom and volumes by 1.6% on average. Its competing phases and elements may have used any of our builds. Put on one zero, their energies agreed within 0.13 meV per atom in nine of ten, but about one magnetic run in fifty ended in another state."}, "notes": ["A learned potential took the relaxation's first steps, and DFT finished it. No distortion of lower symmetry was looked for, except any that an order of spins or orbitals brings, so the crystal may be unstable against one.", "The hull is built from a list of measured and predicted phases of these elements, in the same method. Most of those were relaxed by a learned potential and then loosely by DFT, which in a few left the potential's cell as it was.", "In our tests the cohesive energies of 22 transition metals missed by 0.4 eV per atom on average, and a compound carries its elements' errors in proportion.", "A label such as La1 counts that element's sites, in the structure's order.", "The formation energy is relative to double hcp La, fcc Cu and orthorhombic S₈.", "r²SCAN puts Cu's and Ag's filled d levels too high, so such a compound's gap is typically 0.6 to 1.1 eV too narrow, and can close."], "caution": "Some of these results are doubtful; see the notes after them.", "values": {"formation_energy_eV_per_atom": -1.895, "energy_above_hull_meV_per_atom": 1, "cohesive_energy_eV_per_atom": 5.26, "band_gap_eV": 1.81, "gap_is_direct": false, "least_direct_gap_eV": 1.83, "density_g_per_cm3": 5.02, "volume_Å3_per_atom": 22.2, "magnetic_order": "none", "dimensions_of_bonding": 3, "is_polar": false, "nearest_neighbours_Å": {"S–S": 2.11, "Cu–S": 2.22, "La–S": 2.87}, "neighbours": {"La1": "8 S at 2.87 to 3.37 Å and 2 Cu at 3.44 and 3.47 Å [1 more S at 4.02 Å]", "La2": "9 S (7 at 2.93 to 3.10 and 2 at 3.55 to 3.73 Å) and 1 Cu at 3.29 Å [1 more Cu at 3.69 Å]", "Cu": "4 S (3 at 2.22 to 2.24 and 1 at 2.96 Å), 3 La (1 at 3.29, 1 at 3.44 and 1 at 3.47 Å) and 1 Cu at 3.29 Å [1 more S at 3.43 Å]", "S1 and S2": "1 Cu at 2.22 to 2.23 Å and 4 La at 2.87 to 2.98 Å", "S3": "1 Cu at 2.24 Å and 5 La at 2.95 to 3.55 Å", "S4": "1 S at 2.11 Å, 4 La at 2.93 to 3.73 Å and 1 Cu at 2.96 Å"}, "lowest_mixture_of_other_formulas": [{"formula": "LaCuS2", "space_group": "Pnma", "share_of_atoms": 0.571, "formation_energy_eV_per_atom": -1.706, "structure_is_from": "our own calculations"}, {"formula": "LaS2", "space_group": "Pnma", "share_of_atoms": 0.429, "formation_energy_eV_per_atom": -2.15, "structure_is_from": "the Materials Project"}], "energy_above_that_mixture_meV_per_atom": 1}, "measured": ["Measured at an unlisted temperature: a = 7.756 Å, b = 7.533 Å, c = 10.811 Å and β = 103.95° (Angew. Chem. Int. ed. 42, 4911, 2003; COD 1535215). The relaxed volume is 1.4% larger. In the measured cell, the relaxed fractional coordinates put every atom within 0.10 Å of its measured place.", "Measured: volume 21.90 Å³/atom (diffraction)."], "structure": {"cell": {"a": 7.76, "b": 7.584, "c": 10.919, "beta": 104.66}, "sites": [["La", "4e", 0.0295, 0.1251, 0.3249], ["La", "4e", 0.4404, 0.2021, 0.139], ["Cu", "4e", 0.1776, 0.6163, 0.4959], ["S", "4e", 0.0539, 0.2123, 0.5867], ["S", "4e", 0.2527, 0.605, 0.707], ["S", "4e", 0.2903, 0.0675, 0.875], ["S", "4e", 0.3897, 0.5548, 0.0259]], "relaxed_in": "r²SCAN", "before_relaxation": {"source": "a measured one from the Crystallography Open Database", "space_group": "P2_1/c", "cell": {"a": 7.756, "b": 7.533, "c": 10.811, "beta": 103.95}, "sites": [["La", "4e", 0.0285, 0.1236, 0.3256], ["La", "4e", 0.4402, 0.2029, 0.1441], ["Cu", "4e", 0.1808, 0.6119, 0.4934], ["S", "4e", 0.0548, 0.2157, 0.5862], ["S", "4e", 0.2518, 0.6072, 0.7088], ["S", "4e", 0.2965, 0.0751, 0.8707], ["S", "4e", 0.3927, 0.5575, 0.0298]]}}, "notes_on_the_results": {"notes": ["Through its 8 S, La1 shares faces with 4 La, edges with 4 La and 3 Cu, and corners with 6 La and 2 Cu. Through its 9 S, La2 shares faces with 4 La, edges with 7 La and 3 Cu, and corners with 4 La and 3 Cu. Through its 4 S, Cu shares edges with 6 La, and corners with 5 La.", "Learned potentials relaxed some other structures of this formula and put them higher, and DFT didn't calculate them, so one may still be lower.", "No moments survive from a start with parallel spins.", "The band gap is indirect, from a point near k = (0.25, 0, −0.11) to a point near k = (0.39, 0, −0.33). At their nearest, the two edges' k-points lie 0.15 Å⁻¹ apart. The least direct gap lies at a point near k = (0.32, 0, −0.13). Here k is in the reciprocal axes of the conventional cell."]}, "run_times": {"relaxation_and_ground_state": ["The learned potential PET-MAD, first guess at the structure, which DFT may not use (28 atoms): 14 s on 4 vCPUs (AMD EPYC).", "r²SCAN single point, 2 runs (28 atoms): 14 s (18 k-points, spin-polarised) and 17 s (72 k-points) on 16 vCPUs (AMD EPYC).", "r²SCAN relaxation (28 atoms, 18 k-points, 7 steps): 13 s on 16 vCPUs (AMD EPYC).", "r²SCAN single point with band energies, 3 runs (28 atoms, 18 k-points): from 17 s (bands at 22 k-points) to 21 s (bands at 69 k-points) on 16 vCPUs (AMD EPYC), summing to 58 s.", "Together these used 28 vCPU-minutes."]}}